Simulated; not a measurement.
{"formula": "La3Sn7", "space_group": "Cmmm", "property": "relaxed structure and formation energy", "method": {"name": "r²SCAN", "program": "dft", "known_error": "On alloys and other crystals with few anions or none in our tests, it missed measured formation enthalpies by 0.05 eV per atom and volumes by 1.5% on average."}, "notes": ["A learned potential took the relaxation's first steps, and DFT finished it. No distortion of lower symmetry was looked for, except any that an order of spins or orbitals brings, so the crystal may be unstable against one.", "The values with spin–orbit coupling rest on a further run, with no atom moved. All the others leave it out.", "The hull is built from a list of measured and predicted phases of these elements, in the same method. Most of those were relaxed by a learned potential and then loosely by DFT, which in a few left the potential's cell as it was.", "The states at the Fermi level are averaged over about 0.1 eV.", "A label such as La1 counts that element's sites, in the structure's order.", "The formation energy is relative to double hcp La and grey Sn.", "Our list of phases has no other structure of this formula, so none was compared.", "r²SCAN puts grey tin, the reference for Sn, about 0.1 eV per atom too far below white tin, the metal (against the real difference in Mehl et al., arXiv:2010.07168). So a metal's formation energy can be about 0.1 eV too high for each Sn atom, as our fit to measured intermetallics also finds, with a wide scatter. That changes its energy above the hull only where elemental Sn is a competing phase."], "values": {"formation_energy_eV_per_atom": -0.666, "energy_above_hull_meV_per_atom": 1, "cohesive_energy_eV_per_atom": 4.13, "band_gap_eV": 0.0, "states_at_fermi_level_per_eV_per_atom": 0.45, "unenhanced_sommerfeld_coefficient_mJ_per_K2_per_mol_of_atoms": 1.06, "density_g_per_cm3": 7.18, "volume_Å3_per_atom": 28.86, "magnetic_order": "none", "formation_energy_with_spin_orbit_eV_per_atom": -0.669, "band_gap_with_spin_orbit_eV": 0.0, "states_at_fermi_level_with_spin_orbit_per_eV_per_atom": 0.45, "dimensions_of_bonding": 3, "is_polar": false, "nearest_neighbours_Å": {"Sn–Sn": 2.99, "La–Sn": 3.28}, "neighbours": {"La1": "12 Sn (4 at 3.28, 4 at 3.38 and 4 at 3.44 Å) [cuboctahedron]", "La2": "10 Sn at 3.33 to 3.62 Å", "Sn1": "4 La at 3.28 Å and 8 Sn (4 at 3.41 and 4 at 3.42 Å) [cuboctahedron]", "Sn2": "6 Sn (4 at 3.28 and 2 at 3.42 Å) and 4 La (2 at 3.33 and 2 at 3.38 Å)", "Sn3": "6 Sn (4 at 3.28 and 2 at 3.41 Å) and 4 La (2 at 3.35 and 2 at 3.44 Å)", "Sn4": "2 Sn at 2.99 Å (100° apart) and 6 La (4 at 3.38 and 2 at 3.62 Å)"}, "lowest_mixture_of_other_formulas": [{"formula": "La2Sn5", "space_group": "Cmmm", "share_of_atoms": 0.84, "formation_energy_eV_per_atom": -0.641, "structure_is_from": "the Materials Project"}, {"formula": "La3Sn5", "space_group": "Fdd2", "share_of_atoms": 0.16, "formation_energy_eV_per_atom": -0.801, "structure_is_by_analogy": true}], "energy_above_that_mixture_meV_per_atom": 1}, "measured": ["Measured at an unlisted temperature: a = 4.592 Å, b = 26.190 Å and c = 4.681 Å (Dürr et al., Journal of Solid State Chemistry, 2011; COD 1563210). The relaxed volume is 2.5% larger. In the measured cell, the relaxed fractional coordinates put every atom within 0.08 Å of its measured place.", "Measured: volume 28.15 Å³/atom (293 K, diffraction)."], "structure": {"cell": {"a": 4.581, "b": 26.848, "c": 4.693}, "sites": [["La", "2a", 0, 0, 0], ["La", "4i", 0, 0.1831, 0], ["Sn", "2c", 0.5, 0, 0.5], ["Sn", "4i", 0, 0.4072, 0], ["Sn", "4j", 0, 0.0939, 0.5], ["Sn", "4j", 0, 0.2858, 0.5]], "relaxed_in": "r²SCAN", "before_relaxation": {"source": "a measured one from the Crystallography Open Database", "space_group": "Cmmm", "cell": {"a": 4.592, "b": 26.19, "c": 4.681}, "sites": [["La", "2a", 0, 0, 0], ["La", "4i", 0, 0.1833, 0], ["Sn", "2c", 0.5, 0, 0.5], ["Sn", "4i", 0, 0.4047, 0], ["Sn", "4j", 0, 0.0969, 0.5], ["Sn", "4j", 0, 0.2869, 0.5]]}}, "notes_on_the_results": {"notes": ["The relaxed crystal is itself among the listed phases, one from the Materials Project, and the Materials Project or the COD lists a sample in its space group.", "No lower state came from starting with parallel spins."]}, "run_times": {"relaxation_and_ground_state": ["The learned potential PET-MAD, first guess at the structure, which DFT may not use (10 atoms): 11 s on 4 vCPUs (AMD EPYC).", "r²SCAN single point, 4 runs (10 atoms): from 19 s to 61 s (both of those: 120 k-points, spin-polarised, light settings) on 4 vCPUs, summing to 2.6 min.", "r²SCAN single point (10 atoms, 432 k-points): 8 s on 16 vCPUs (AMD EPYC).", "r²SCAN relaxation (10 atoms, 160 k-points, 6 steps): 83 s on 4 vCPUs (Intel Xeon 6975P-C).", "r²SCAN single point with band energies (10 atoms, 243 k-points, bands at 166 k-points): 84 s on 4 vCPUs (Intel Xeon 6975P-C).", "r²SCAN single point with density of states (10 atoms, 100 k-points, 800-point k-mesh for the density of states): 43 s on 4 vCPUs (Intel Xeon 6975P-C).", "r²SCAN+SOC single point with density of states (10 atoms, 100 k-points, 800-point k-mesh for the density of states): 12 s on one H100 GPU.", "Together these used 27 vCPU-minutes and 12 s of an H100."]}}